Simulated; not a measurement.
{"formula": "C10H20N2NiS4", "space_group": "P2_1/c", "property": "electric field gradients and quadrupole couplings", "method": {"name": "r²SCAN+rVV10", "program": "our DFT code", "known_error": "In our tests on 74 crystals, 83 quadrupole couplings of various elements lay typically 10% from the measured ones, and within 25% four times in five, though small ones can be far off."}, "notes": ["The gradients are for atoms at rest. Vzz is the tensor's principal value of largest size. A coupling is the size of eQVzz/h, for the isotope's tabulated quadrupole moment Q (Stone, IAEA, INDC(NDS)-0833, 2021). A site's number counts its element's sites in the structure's order.", "The gradient at Ni is less sure than the known error says. In our repeats of gradients over 0.3 × 10²¹ V/m² that passed our other checks, our DFT code's and VASP's sizes differed by over a quarter at 17 of 48 sites of Ni and 12 of 44 of Ir, against 4% of all others.", "Our tests had no ²H, and no ¹⁴N in a molecule. Where water or a CH₃, NH₃ or NH₄ group turns, a measured coupling is an average, and can be far smaller."], "caution": "The crystal's structure or ground state is in some doubt; see the notes after the results.", "structure": {"cell": {"a": 5.886, "b": 11.323, "c": 11.421, "beta": 96.19}, "sites": [["N", "4e", 0.2482, 0.2457, 0.2304], ["H", "4e", 0.0658, 0.6731, 0.754], ["H", "4e", 0.0675, 0.5305, 0.1947], ["H", "4e", 0.0941, 0.0719, 0.5791], ["H", "4e", 0.1643, 0.1228, 0.8447], ["H", "4e", 0.3384, 0.0287, 0.6744], ["H", "4e", 0.3133, 0.214, 0.4675], ["H", "4e", 0.3488, 0.0767, 0.397], ["H", "4e", 0.4116, 0.6504, 0.0285], ["H", "4e", 0.421, 0.6779, 0.2476], ["H", "4e", 0.4593, 0.6856, 0.6774], ["Ni", "2a", 0, 0, 0], ["C", "4e", 0.1147, 0.1489, 0.7533], ["C", "4e", 0.1563, 0.0488, 0.6697], ["C", "4e", 0.1698, 0.1668, 0.1511], ["C", "4e", 0.4263, 0.1631, 0.417], ["C", "4e", 0.4653, 0.2273, 0.3039], ["S", "4e", 0.0941, 0.671, 0.4294], ["S", "4e", 0.3136, 0.0428, 0.1131]], "relaxed_in": "r²SCAN+rVV10", "starting_structure": "a measured one from the Crystallography Open Database"}, "values": {"sites": {"N": {"Vzz_1e21_V_per_m2": -6.81, "asymmetry": 0.03, "Vzz_axis": "at 89° to its shortest bond (to C)", "isotope": "14N", "quadrupole_coupling_size_MHz": 3.36, "highest_NQR_line_MHz": 2.54}, "H1": {"Vzz_1e21_V_per_m2": 2.7, "asymmetry": 0.07, "isotope": "2H", "quadrupole_coupling_size_MHz": 0.187, "highest_NQR_line_MHz": 0.143}, "H2": {"Vzz_1e21_V_per_m2": 2.81, "asymmetry": 0.03, "isotope": "2H", "quadrupole_coupling_size_MHz": 0.194, "highest_NQR_line_MHz": 0.147}, "H3": {"Vzz_1e21_V_per_m2": 2.8, "asymmetry": 0.02, "isotope": "2H", "quadrupole_coupling_size_MHz": 0.194, "highest_NQR_line_MHz": 0.146}, "H4": {"Vzz_1e21_V_per_m2": 2.6, "asymmetry": 0.08, "isotope": "2H", "quadrupole_coupling_size_MHz": 0.18, "highest_NQR_line_MHz": 0.139}, "H5": {"Vzz_1e21_V_per_m2": 2.8, "asymmetry": 0.04, "isotope": "2H", "quadrupole_coupling_size_MHz": 0.193, "highest_NQR_line_MHz": 0.147}, "H6": {"Vzz_1e21_V_per_m2": 2.78, "asymmetry": 0.04, "isotope": "2H", "quadrupole_coupling_size_MHz": 0.192, "highest_NQR_line_MHz": 0.146}, "H7": {"Vzz_1e21_V_per_m2": 2.79, "asymmetry": 0.02, "isotope": "2H", "quadrupole_coupling_size_MHz": 0.193, "highest_NQR_line_MHz": 0.146}, "H8": {"Vzz_1e21_V_per_m2": 2.79, "asymmetry": 0.03, "isotope": "2H", "quadrupole_coupling_size_MHz": 0.193, "highest_NQR_line_MHz": 0.146}, "H9": {"Vzz_1e21_V_per_m2": 2.63, "asymmetry": 0.07, "isotope": "2H", "quadrupole_coupling_size_MHz": 0.182, "highest_NQR_line_MHz": 0.139}, "H10": {"Vzz_1e21_V_per_m2": 2.66, "asymmetry": 0.07, "isotope": "2H", "quadrupole_coupling_size_MHz": 0.184, "highest_NQR_line_MHz": 0.141}, "Ni": {"Vzz_1e21_V_per_m2": -16.4, "asymmetry": 0.09, "isotope": "61Ni", "quadrupole_coupling_size_MHz": 64.2, "highest_NQR_line_MHz": 32.2}, "C1": {"Vzz_1e21_V_per_m2": 3.52, "asymmetry": 0.26}, "C2": {"Vzz_1e21_V_per_m2": 0.83, "asymmetry": 0.05}, "C3": {"Vzz_1e21_V_per_m2": 2.26, "asymmetry": 0.11}, "C4": {"Vzz_1e21_V_per_m2": 0.86, "asymmetry": 0.15}, "C5": {"Vzz_1e21_V_per_m2": 3.52, "asymmetry": 0.29}, "S1": {"Vzz_1e21_V_per_m2": 17.4, "asymmetry": 0.34, "isotope": "33S", "quadrupole_coupling_size_MHz": 29.1, "highest_NQR_line_MHz": 14.8}, "S2": {"Vzz_1e21_V_per_m2": 17.4, "asymmetry": 0.34, "isotope": "33S", "quadrupole_coupling_size_MHz": 29.2, "highest_NQR_line_MHz": 14.9}}}, "ground_state": {"method": "r²SCAN+rVV10", "program": "our DFT code", "energy_above_hull_meV_per_atom": 110, "magnetic_order": "none"}, "notes_on_the_results": {"notes": ["Among the atoms of N, Vzz lies along 2 different directions.", "By Löwdin's projections, N's p orbital along the axis of Vzz holds 1.50 electrons, and the two across it 1.18 each on average. These counts move charge from anions to cations, so they compare only between sites with like neighbours, and to about 0.03 electron. In our tests such counts followed large changes of a gradient, but not always those of about 10%.", "The remaining notes are on the crystal's structure and ground state.", "Its volume ends 8% smaller than in the measured structure from which it began. The calculation leaves out thermal and zero-point expansion.", "In our tests on crystals of molecules, so narrow a gap in r²SCAN+rVV10 was typically 40 to 50% narrower than HSE06's."]}, "run_times": {"this_property": ["Our DFT code, r²SCAN+rVV10 single point with electric field gradients (74 atoms, 60 k-points): 26 s on 16 vCPUs (AMD EPYC).", "Our DFT code, r²SCAN+rVV10 single point (74 atoms, 60 k-points): 38 s on 16 vCPUs (AMD EPYC).", "Together these used 17 vCPU-minutes."]}}